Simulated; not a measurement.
{"formula": "RbTlAu2S2", "space_group": "Amm2", "property": "relaxed structure and formation energy", "method": {"name": "r²SCAN+rVV10", "program": "our DFT code"}, "notes": ["A learned potential took the relaxation's first steps, and DFT finished it. No distortion of lower symmetry was looked for, except any that an order of spins or orbitals brings, so the crystal may be unstable against one.", "The values with spin–orbit coupling rest on a further run, with no atom moved. All the others leave it out. In our tests on six compounds, our DFT code and VASP differed by 0.01 eV per atom on average in the coupling's effect on the formation energy.", "The hull is built from a list of measured and predicted phases of these elements, in the same method. Most of those were relaxed by a learned potential and then loosely by DFT, which in a few left the potential's cell as it was.", "In our tests the cohesive energies of 22 transition metals missed by 0.4 eV per atom on average, and a compound carries its elements' errors in proportion.", "Without spin–orbit coupling, which lowers free atoms of Tl, Pb, Bi and Po, the cohesive energy is too high.", "A label such as S1 counts that element's sites, in the structure's order.", "The formation energy is relative to bcc Rb, hcp Tl, fcc Au and orthorhombic S₈.", "Our list of phases has no other structure of this formula, so none was compared.", "The gap in r²SCAN+rVV10 is typically 20 to 30% too narrow, by our tests.", "With spin–orbit coupling a gap in r²SCAN+rVV10 is usually too narrow, so it needn't be nearer the real one than the gap without."], "structure": {"cell": {"a": 6.385, "b": 6.419, "c": 8.065}, "sites": [["Rb", "2a", 0, 0, 0], ["Tl", "2b", 0.5, 0, 0.2778], ["Au", "4c", 0.2533, 0, 0.6129], ["S", "2a", 0, 0, 0.4067], ["S", "2b", 0.5, 0, 0.825]], "relaxed_in": "r²SCAN+rVV10", "before_relaxation": {"source": "a calculated one from the Open Quantum Materials Database", "space_group": "Amm2", "cell": {"a": 6.817, "b": 6.603, "c": 8.132}, "sites": [["Rb", "2a", 0, 0, 0], ["Tl", "2b", 0.5, 0, 0.2846], ["Au", "4c", 0.253, 0, 0.6093], ["S", "2a", 0, 0, 0.416], ["S", "2b", 0.5, 0, 0.8086]]}}, "values": {"formation_energy_eV_per_atom": -0.562, "energy_above_hull_meV_per_atom": 19, "cohesive_energy_eV_per_atom": 3.39, "band_gap_eV": 1.41, "gap_is_direct": true, "least_direct_gap_eV": 1.41, "density_g_per_cm3": 7.51, "volume_Å3_per_atom": 27.55, "magnetic_order": "none", "formation_energy_with_spin_orbit_eV_per_atom": -0.528, "band_gap_with_spin_orbit_eV": 1.19, "least_direct_gap_with_spin_orbit_eV": 1.21, "dimensions_of_bonding": 3, "is_polar": true, "nearest_neighbours_Å": {"Au–S": 2.32, "Tl–Au": 3.13, "Rb–S": 3.28}, "neighbours": {"Rb": "5 S (1 at 3.28, 2 at 3.30 and 2 at 3.49 Å), 6 Au (2 at 3.52 and 4 at 3.71 Å) and 2 Tl at 3.90 Å", "Tl": "2 Au at 3.13 Å, 5 S (2 at 3.23, 2 at 3.36 and 1 at 3.65 Å) and 2 Rb at 3.90 Å [4 more Au at 3.81 Å]", "Au": "2 S at 2.32 and 2.33 Å (178° apart) and 1 Tl at 3.13 Å", "S1": "2 Au at 2.32 Å (88° apart), 3 Rb (1 at 3.28 and 2 at 3.30 Å) and 2 Tl at 3.36 Å", "S2": "2 Au at 2.33 Å (85° apart), 2 Tl at 3.23 Å and 2 Rb at 3.49 Å"}, "shortest_distances_of_other_pairs_Å": {"Au–Au": 3.15}, "lowest_mixture_of_other_formulas": [{"formula": "RbAuS", "space_group": "Cmcm", "share_of_atoms": 0.5, "formation_energy_eV_per_atom": -0.852, "structure_is_from": "the Materials Project"}, {"formula": "Tl2Au4S3", "space_group": "Pmmn", "share_of_atoms": 0.375, "formation_energy_eV_per_atom": -0.273, "structure_is_from": "the Materials Project"}, {"formula": "Tl2S", "space_group": "P3", "share_of_atoms": 0.125, "formation_energy_eV_per_atom": -0.418, "structure_is_from": "the Materials Project"}], "energy_above_that_mixture_meV_per_atom": 19}, "notes_on_the_results": {"notes": ["Through its 5 S, Tl shares corners with 8 Tl (Tl–S–Tl 97 to 166°). That count leaves out Rb and Au.", "No moments survive from a start with parallel spins.", "The band gap is direct, at the zone-boundary point k = (0, 0.5, 0.5). Here k is in the reciprocal axes of the conventional cell."], "on_the_method": {"known_error": "On compounds with a large volume per atom in our tests, it missed measured formation enthalpies by 0.06 eV per atom and volumes by 1.7% on average. Its competing phases and elements may have used any of our builds. Put on one zero, their energies agreed within 0.13 meV per atom in nine of ten, but about one magnetic run in fifty ended in another state."}}, "run_times": {"relaxation_and_ground_state": ["The learned potential PET-MAD, first guess at the structure, which DFT may not use (6 atoms): 10 s on 4 vCPUs (Intel Xeon).", "Our DFT code, r²SCAN+rVV10 single point, 3 runs (6 atoms): from 9 s (36 k-points) to 33 s (60 k-points, spin-polarised) on 4 vCPUs (Intel Xeon), summing to 62 s.", "Our DFT code, r²SCAN+rVV10 relaxation (6 atoms, 60 k-points, 5 steps): 19 s on 4 vCPUs (Intel Xeon).", "Our DFT code, r²SCAN+rVV10 single point with band energies, 2 runs (6 atoms, 60 k-points): 27 s (bands at 16 k-points) and 31 s (bands at 76 k-points) on 4 vCPUs (Intel Xeon).", "Our DFT code, r²SCAN+rVV10+SOC single point with band energies (6 atoms, 36 k-points, bands at 12 k-points): 40 s on 4 vCPUs (Intel Xeon).", "Our DFT code, r²SCAN+rVV10+SOC single point with band energies (6 atoms, 36 k-points, with a search for the band edges over many further k-points): 7 s on 16 vCPUs (AMD EPYC).", "Together these used 14 vCPU-minutes."]}}